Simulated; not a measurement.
{"formula": "Ta3MnFe2", "space_group": "Cmmm", "property": "magnetocrystalline anisotropy and orbital moments", "method": {"name": "r²SCAN with spin–orbit coupling, in the projected form, by second variation, summed by tetrahedra", "program": "dft", "known_error": "On 20 ferromagnetic metals in our tests, given their measured structures and orders, it had the measured easy direction for 16 and the anisotropy constant within a factor of two for 10, but another order can reverse its sign. r²SCAN has no unique form for spins that can tilt. On 60 random magnets with small cells, in the DFT code but with smearing, older PAW data and coarser k-meshes, the spin–orbit part in its multicollinear form, which we trust less, differed from the projected form's by a median of 21%, and had the other sign for 6. In the projected form, second variation came within 10% of self-consistent runs for 56 of the 58 of those that had both."}, "notes": ["The anisotropy field is 2K/M, the magnetic hardness is √(K/μ₀M²), and the bound on the energy product is for a coercivity as large as that field.", "With so heavy an element, second variation can be a third off a self-consistent result.", "The anisotropy is for 0 K, and includes the dipolar energy. We haven't tested the orbital moments against measurements.", "An element's sites are numbered as they come in the structure.", "The remaining notes are on the crystal's structure and ground state.", "r²SCAN puts the magnetic metals Cr, Fe and Co too low in energy beside many of their compounds, so one that has been made can seem unstable, most of all where that element is among its competing phases.", "r²SCAN can give a metal moments that are too large, or that the real one lacks, and can choose the wrong order."], "values": {"anisotropy_constant_MJ_per_m3": 2.08, "anisotropy_energy_meV_per_magnetic_atom": 0.55, "easy_axis": "c", "hard_axis": "a", "direction_is_clear_of_the_k_point_error": true, "anisotropy_field_T": 19, "magnetic_hardness_parameter": 6.03, "bound_on_the_energy_product_kJ_per_m3": 14, "spin_magnetisation_T": 0.27, "orbital_moments_μB": {"spins along c": {"Ta1": 0.004, "Ta2": 0.003, "Mn": -0.006, "Fe1": 0.046, "Fe2": 0.038, "Fe3": 0.046}, "spins along b": {"Ta1": 0.002, "Ta2": -0.001, "Mn": -0.009, "Fe1": 0.048, "Fe2": 0.035, "Fe3": 0.039}}}, "structure": {"cell": {"a": 4.328, "b": 12.975, "c": 6.089}, "sites": [["Ta", "4k", 0, 0, 0.2496], ["Ta", "8n", 0, 0.333, 0.2491], ["Mn", "4i", 0, 0.167, 0], ["Fe", "2b", 0.5, 0, 0], ["Fe", "2c", 0.5, 0, 0.5], ["Fe", "4j", 0, 0.1668, 0.5]], "relaxed_in": "r²SCAN", "starting_structure": "a calculated one from the Alexandria database"}, "ground_state": {"method": "r²SCAN", "program": "dft", "energy_above_hull_meV_per_atom": 44, "magnetic_order": "ferromagnetic"}, "notes_on_the_results": {"notes": ["Spin–orbit coupling is added to the collinear state by second variation. In r²SCAN the spin moments within atomic spheres are Ta1 −0.19, Ta2 −0.17, Mn −0.04, Fe1 1.65, Fe2 1.47, Fe3 1.54 μB.", "The easiest direction is c. Spins along b cost 0.55 meV per magnetic atom more, and along a, the hardest, 0.70. The barrier between the first two is K = 2.08 MJ/m³, to within about 0.08 from the k-points and how they are summed.", "In meV per magnetic atom, the energy along b less that along c is made of +0.52 from spin–orbit coupling in second variation with smearing, +0.04 from removing the smearing and +0.00 from the dipolar fields between the atoms (without a sample's shape). Half the change in each element's spin–orbit energy is Ta +0.50, Mn −0.02, Fe +0.00. That splits what two elements cause together equally between them, and would add up to the first part if second order were exact.", "Orbital moments are means over a site's atoms, projected on orthogonalised (Löwdin) atomic orbitals, in second variation, and positive where parallel to the atom's spin.", "The dipolar part is summed over the spin density of the run without spin–orbit coupling. It leaves out each atom's field on itself, taking an atom to be all the points that lie nearest to it.", "In its projected form, r²SCAN sees the spin density only along the direction that is being tested, so a tilt of the spins away from that direction has no exchange field.", "The finest k-mesh has 8,100 points. The directions' energies are summed on it by tetrahedra, which have no smearing but converge more slowly with the k-mesh. The density, the spin and orbital moments and the elements' shares have a Gaussian smearing of 0.1 eV. The PAW data and the cutoff, of 561 eV, are the defaults of the DFT code."]}, "run_times": {"this_property": ["r²SCAN single point (12 atoms, 300 k-points, spin-polarised): 71 s on 8 vCPUs (Intel Xeon).", "NumPy and SciPy, dipolar sum over the spin density: 10 s on 8 vCPUs (Intel Xeon).", "r²SCAN single point with force-theorem magnetic anisotropy, continued from the converged state, 2 runs (12 atoms, 300 k-points, spin-polarised): 13 min (2,400-point k-mesh for the non-self-consistent bands) and 29 min (8,100-point k-mesh for the non-self-consistent bands) on 8 vCPUs (Intel Xeon).", "Together these used 5.7 vCPU-hours."]}}